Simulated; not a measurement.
{"formula": "LuCoC2", "space_group": "Amm2", "property": "relaxed structure and ground state", "method": {"name": "LAK", "program": "VASP 6.6.1", "in_general": "The crystal is relaxed with density functional theory in VASP, a plane-wave PAW code, using LAK, a meta-GGA functional, with spin. DFT starts from a learned potential's guess (PET-MAD or PET-OMat) where that lies near the starting structure, and from the starting structure too where the guess goes far. A few collinear magnetic orders are tried wherever a moment survives, and the relaxation keeps the starting symmetry unless such an order lowers it. All this is at 0 K, for perfectly ordered crystals, without zero-point energy, spin–orbit coupling, a Hubbard U or long-range dispersion forces. VASP gives the energies, forces and stresses, and our own optimiser moves the atoms and the cell, with the stress corrected for the finite cutoff."}, "structure": {"cell": {"a": 3.4, "b": 4.498, "c": 6.087}, "sites": [["Lu", "2a", 0, 0, 0], ["Co", "2b", 0.5, 0, 0.3831], ["C", "4e", 0.5, 0.1522, 0.6923]], "relaxed_in": "LAK", "starting_structure": "a calculated one from the Materials Project", "before_relaxation": {"space_group": "Amm2", "cell": {"a": 3.413, "b": 4.445, "c": 5.909}, "sites": [["Lu", "2a", 0, 0, 0], ["Co", "2b", 0.5, 0, 0.3832], ["C", "4e", 0.5, 0.1548, 0.6931]]}}, "values": {"volume_Å3_per_atom": 11.64, "density_g_per_cm3": 9.2, "formation_energy_eV_per_atom": -0.167, "band_gap_eV": 0.0, "magnetic_order": "antiferromagnetic", "net_spin_moment_μB_per_formula_unit": 0.0, "largest_atomic_spin_moment_μB": 0.83}, "notes_on_the_results": {"notes": ["Relaxed LuCoC₂: space group Amm2, 4 atoms in the primitive cell, 11.64 Å³ per atom, 9.20 g/cm³", "Neighbours: Lu has 8 C (4 at 2.59 and 4 at 2.62 Å), 6 Co (2 at 2.89 and 4 at 2.91 Å) and 2 Lu at 3.40 Å. Co has 4 C (2 at 1.95 and 2 at 2.00 Å) and 6 Lu (2 at 2.89 and 4 at 2.91 Å). C has 1 C at 1.37 Å, 2 Co at 1.95 and 2.00 Å and 4 Lu (2 at 2.59 and 2 at 2.62 Å). The shortest Co–Co distance is 3.40 Å.", "Formation energy: −0.167 eV per atom, from hcp Lu (space group P6_3/mmc, ferromagnetic in LAK, unlike the real metal), ferromagnetic fcc Co (space group Fm-3m; LAK puts this form 66 meV per atom lower than hcp Co) and graphite (space group P6_3/mmc).", "Magnetism: antiferromagnetic, with no net moment. Spins are parallel out to 3.40 Å, and opposed in half of the Co–Co pairs at 3.78 Å and in all at 4.50 Å. The spins form alternating (011) layers, 3.6 Å apart. The moments within atomic spheres, whose radii are about 0.4 of each atom's shortest bond and so grow with it, are Co ±0.83; C ±0.04 and 0.00 μB.", "This is the lowest state found from 13 collinear starts. On one structure close to the final one, rougher runs with fewer k-points give the states these energies in meV per Co, by the share of Co–Co pairs that are opposed: this order (half at 3.78 Å), −30; all at 3.78 Å, −19.0; parallel (0.5 μB on Co), 0. With each relaxed and with the full k-points, this state lies 56 meV per Co below parallel spins.", "This order strains the crystal by up to 0.3%, which is averaged out in the structure above.", "Band gap (LAK): none, as the valence and conduction bands overlap, by at least 0.34 eV. The density of states at the Fermi level, averaged over about 0.1 eV, is 0.22 per eV per atom."]}, "run_times": {"this_calculation": ["VASP, LAK single point, 19 runs (light settings): from 64 s (4 atoms, 490 k-points) to 18 min (8 atoms, 288 k-points, spin-polarised) on 4 vCPUs, summing to 2.3 h.", "VASP, LAK single point, 8 runs (spin-polarised): from 4.1 min (8 atoms, 288 k-points, light settings) to 30 min (8 atoms, 1,152 k-points) on 16 vCPUs, summing to 1.9 h.", "VASP, LAK single point, 2 runs (16 atoms, 576 k-points, spin-polarised): 39 min to 3.3 h each on 32 vCPUs (Intel Xeon).", "The learned potential PET-OMat, finite-difference Hessian to precondition DFT's relaxation, 10 runs: from 7 s (4 atoms) to 14 s (8 atoms) on 4 vCPUs, summing to 98 s.", "VASP, LAK relaxation, 8 runs (spin-polarised): from 6.0 min (4 atoms, 448 k-points, 4 steps) to 97 min (8 atoms, 224 k-points, 7 steps) on 16 vCPUs, summing to 5.9 h.", "VASP, LAK relaxation (8 atoms, 1,152 k-points, spin-polarised, 3 steps): 29 min on 32 vCPUs (Intel Xeon).", "VASP, LAK relaxation, unfinished (16 atoms, 100 k-points, spin-polarised): 6.0 h on 16 vCPUs (Intel Xeon).", "VASP, LAK single point with band energies, 2 runs (8 atoms, 1,152 k-points, spin-polarised): 35 min (bands at 348 k-points) and 72 min (bands at 1,574 k-points) on 32 vCPUs (Intel Xeon).", "Together these used 428 vCPU-hours."]}}